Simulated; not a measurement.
{"formula": "AgC5O3NH4S", "space_group": "C2", "property": "electronic permittivity and Born charges", "method": {"name": "HSE06 perturbation theory, with the ions held, on the structure from r²SCAN+rVV10", "program": "dft", "known_error": "In our tests of HSE06 on 19 crystals without moments, the electronic permittivity was typically 2% from the measured one, and at worst 35% too low, but no tested crystal was molecular or hydrogen-bonded."}, "notes": ["The indices and the reflectance, at normal incidence, hold well below the gap and above the vibrations, and the polarisability is by Clausius and Mossotti's relation. A single permittivity is a mean over directions, and the single index and the reflectance follow from the mean electronic permittivity. The principal indices are listed lowest first, and the birefringence is their spread.", "Tensors have x along a and y in the plane of a and b, and a Born tensor is that of the atom at its site's listed position, with a row for each direction of the field. An element's sites are numbered in the structure's order.", "The structure's stability wasn't tested in HSE06.", "The remaining notes are on the crystal's structure and ground state.", "r²SCAN+rVV10 puts Cu's and Ag's filled d levels too high, so such a compound's gap is typically 0.6 to 1.1 eV too narrow, and can close."], "structure": {"cell": {"a": 14.829, "b": 5.332, "c": 7.956, "beta": 95.23}, "sites": [["Ag", "2a", 0, 0, 0], ["Ag", "2b", 0, 0.1071, 0.5], ["C", "4c", 0.1434, 0.2584, 0.2575], ["C", "4c", 0.165, 0.8707, 0.3848], ["C", "4c", 0.2174, 0.5429, 0.7646], ["C", "4c", 0.2278, 0.2491, 0.1952], ["C", "4c", 0.2498, 0.3485, 0.6707], ["O", "4c", 0.0474, 0.6415, 0.6889], ["O", "4c", 0.0889, 0.2583, 0.8448], ["O", "4c", 0.1078, 0.6678, 0.9853], ["N", "4c", 0.1132, 0.075, 0.3532], ["H", "4c", 0.0988, 0.4172, 0.2314], ["H", "4c", 0.1358, 0.7252, 0.4582], ["H", "4c", 0.2092, 0.1828, 0.6425], ["H", "4c", 0.2499, 0.9005, 0.8817], ["S", "4c", 0.105, 0.528, 0.8264]], "relaxed_in": "r²SCAN+rVV10", "starting_structure": "a measured one from the Crystallography Open Database"}, "values": {"electronic_permittivity": 3.05, "refractive_index": 1.75, "principal_refractive_indices": [1.619, 1.736, 1.871], "birefringence": 0.252, "reflectance_below_the_gap": 0.074, "electronic_polarisability_Å3_per_formula_unit": 15.2, "electronic_permittivity_tensor": [[3.39, 0, -0.29], [0, 3.01, 0], [-0.29, 0, 2.73]], "born_charges_e": [{"site": "Ag1", "mean": 1.4, "tensor": [[1.53, 0, -0.27], [0, 1.6, 0], [-0.44, 0, 1.08]]}, {"site": "Ag2", "mean": 1.08, "tensor": [[1.05, 0, -0.01], [0, 1.03, 0], [-0.01, 0, 1.15]]}, {"site": "C1", "mean": 0.17, "tensor": [[0.4, 0.25, -0.22], [-0.39, 0.04, 0.12], [0.15, -0.14, 0.07]]}, {"site": "C2", "mean": 0.17, "tensor": [[0.33, -0.27, 0.08], [0.39, 0.13, -0.15], [-0.25, 0.08, 0.04]]}, {"site": "C3", "mean": 0.0, "tensor": [[0.07, -0.03, 0.09], [0.02, 0.09, 0.18], [-0.03, 0.18, -0.17]]}, {"site": "C4", "mean": -0.29, "tensor": [[-0.61, 0.06, 0.15], [0.5, -0.21, -0.18], [-0.1, 0.05, -0.04]]}, {"site": "C5", "mean": -0.28, "tensor": [[-0.48, -0.04, 0.08], [0.46, -0.15, -0.22], [0.34, -0.03, -0.21]]}, {"site": "O1", "mean": -1.47, "tensor": [[-1.65, 0.25, -0.4], [0.17, -1.25, 0.39], [-0.24, 0.32, -1.5]]}, {"site": "O2", "mean": -1.54, "tensor": [[-1.32, -0.7, 0.15], [-0.44, -2.19, 0.25], [0.13, 0.31, -1.11]]}, {"site": "O3", "mean": -1.44, "tensor": [[-1.18, 0.35, 0.4], [0.2, -1.38, -0.46], [0.23, -0.52, -1.77]]}, {"site": "N", "mean": -0.48, "tensor": [[-0.65, -0.03, 0.06], [0.01, -0.32, -0.11], [-0.01, -0.02, -0.47]]}, {"site": "H1", "mean": 0.18, "tensor": [[0.19, -0.03, 0.03], [0.04, 0.18, 0], [-0.02, -0.04, 0.18]]}, {"site": "H2", "mean": 0.16, "tensor": [[0.17, 0.03, 0.01], [0.01, 0.1, 0.01], [-0.02, -0.01, 0.22]]}, {"site": "H3", "mean": 0.15, "tensor": [[0.13, -0.03, -0.01], [-0.06, 0.09, -0.02], [0.01, 0, 0.23]]}, {"site": "H4", "mean": 0.16, "tensor": [[0.15, 0.02, -0.02], [0.03, 0.14, -0.07], [0.06, -0.01, 0.18]]}, {"site": "S", "mean": 3.26, "tensor": [[3.16, 0.23, -0.27], [0.08, 3.41, 0.02], [-0.04, -0.07, 3.23]]}]}, "ground_state": {"method": "r²SCAN+rVV10", "program": "dft", "energy_above_hull_meV_per_atom": 286, "magnetic_order": "none"}, "notes_on_the_results": {"notes": ["Light that passes straight through the layers has indices of 1.736 and 1.867, which differ by 0.131."]}, "run_times": {"this_property": ["HSE06 single point (30 atoms, 16 k-points): 12 s on 16 vCPUs (AMD EPYC).", "HSE06 DFPT permittivity and Born charges with their ground state (30 atoms, 16 k-points, further k-points of its own for the field's response): 2.5 min on 16 vCPUs (Intel Xeon).", "Together these used 43 vCPU-minutes."]}}